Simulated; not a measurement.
{"formula": "MgBeSe2", "space_group": "I-42d", "property": "point defect", "of": {"defect": "Al on Be's site"}, "method": {"name": "r²SCAN supercell at one k-point, searched from several starting structures in PBEsol, corrected for its size, and set against HSE06's band edges", "program": "VASP 6.6.1, with our DFT code for the band edges and the permittivity, and pydefect 0.10.1 for the correction"}, "notes": ["Charges from +1 to −1 were calculated, in a supercell of 48 atoms whose images lie 10.4 Å apart. There, at one mean-value k-point, away from Γ, VASP relaxed twelve defect structures with PBEsol, and then, with r²SCAN, the best at each charge that the defect held. A relaxation stops, often at its first step in the second functional, once it is predicted to gain under 4 meV more in the first or 8 meV in the second, and that gain is counted. One that runs out of steps may have up to 50 meV left. The size correction (after Kumagai and Oba) uses a static permittivity of 7.5 to 7.7 by axis.", "The remaining notes are on the crystal's structure and ground state.", "The gap in r²SCAN is typically 20 to 30% too narrow, by our tests."], "caution": "Some of these results are doubtful; see the notes after them.", "structure": {"cell": {"a": 5.644, "c": 10.715}, "sites": [["Mg", "4a", 0, 0, 0], ["Be", "4b", 0, 0, 0.5], ["Se", "8d", 0.2962, 0.25, 0.125]], "relaxed_in": "r²SCAN", "starting_structure": "a calculated one from the Alexandria database"}, "values": {"host_band_gap_eV": 3.65, "stable_charges": [1, -1], "further_charges_may_be_stable": true, "transition_levels": [{"charges": "+1/-1", "above_valence_band_eV": 3.41, "below_conduction_band_eV": 0.24}], "formation_energy_with_fermi_level_at_valence_band_top_eV": {"+1": -2.01, "-1": 4.8}, "formation_energy_with_fermi_level_in_mid_gap_eV": -0.18, "growth_for_these_energies": {"favours_the_defect": "most", "chemical_potentials_from_elements_at_0_K_eV": {"Al": 0.0, "Be": -0.13}, "in_equilibrium_with": ["the phases into which the crystal would decompose, in its place", "elemental Al", "solid BeSe from the Materials Project", "solid MgSe from the Materials Project", "solid MgAl₂Se₄ (structure by analogy)"]}}, "ground_state": {"method": "r²SCAN", "program": "our DFT code", "energy_above_hull_meV_per_atom": 44, "magnetic_order": "none"}, "notes_on_the_results": {"notes": ["Aligned by the mean electrostatic potential, HSE06's valence-band top lies 0.34 eV below r²SCAN's, and its conduction-band bottom 0.06 eV above r²SCAN's, whose gap is 3.26 eV with the supercell's settings. Unless it is said below, a deep level stays put while those edges move, so its depth changes by that edge's shift.", "The level (+1/−1) is where those two charges cross, but the charge 0 may be stable between them, since the search for a trapped electron found only one that has at most a quarter of its orbital on any one atom, and whose depth this method can't give. Such a carrier can still be a small polaron that one atom shares with its neighbours. By r²SCAN or r²SCAN+rVV10, with the self-interaction taken out, most that we examined had over two thirds of their orbital on seven atoms. The charge of −1 may not be stable at all, since the state at a charge of 0 may lie lower.", "At a charge of +1, it has 4 Se at 2.37 Å, where Be had 4 Se at 2.26 Å. At a charge of −1, it has 3 Se at 2.45 to 2.48 Å and 2 Mg at 2.79 Å, where Be had 4 Se at 2.26 Å (of which 1 Se is now 3.29 Å away), and lies 1.1 Å off the site.", "These energies put the crystal 44 meV per atom above its competing phases of other formulas, so it is taken as level with them, which narrows the chemical potentials' range or fixes them.", "These further numbers aren't settled. A state at a charge of 0 isn't counted, since a carrier might trap itself more deeply. If it is counted, then by r²SCAN's own states, at +1, 0 and −1, the metastable (+1/0) lies 0.15 eV below the conduction-band bottom. At a charge of 0 the search for a trapped electron found one that is bound by 0.36 eV, but only 22% of it lies on its leading atom. The distortion that traps the electron costs 1.29 eV, so that its light would peak at 2.00 eV.", "With the Fermi level less than 2.01 eV above the valence-band top its energy is below zero, so it would form until it had pushed the Fermi level back.", "Only the nearest neighbours are listed, so longer bonds may be left out. HSE06 often makes so wide a gap too narrow, by a few tenths of an eV or, in the widest, by over 2 eV, so levels may lie further from one edge or both than is given, and one just inside the true gap may be missed. The edges' error also passes into the formation energies of charged states, and of those with a shallow or localised carrier."], "on_the_method": {"known_error": "Twenty donors' levels were 0.15 eV from measured ones on average, but the seven deeper than 0.1 eV were 0.4 off and the worst 1.4; formation energies were 0.5 eV off for Schottky and Frenkel pairs, nearly all in halides, and a like calculation of neutral oxygen vacancies was 0.8 eV off."}}, "run_times": {"this_property": ["Our DFT code, r²SCAN single point (8 atoms, 75 k-points): 3 s on 4 vCPUs (Intel Xeon 6975P-C).", "Our DFT code, HSE06 single point with band energies (8 atoms, 32 k-points, bands at 1 k-point): 23 s on 16 vCPUs (AMD EPYC).", "Our DFT code, r²SCAN single point with band energies (8 atoms, 5×5×5 k-mesh, bands at 4 k-points): 10 s on 4 vCPUs (AMD EPYC).", "Our DFT code, r²SCAN DFPT Γ-point phonons, permittivity and Born charges with their ground state (8 atoms, 75 k-points, further k-points of its own for the field's response): 20 s on 16 vCPUs (AMD EPYC).", "pydefect, finite-size charge corrections, 14 runs: 2 to 4 s each on 4 vCPUs (AMD EPYC), summing to 42 s.", "Its runs, timed or not, include those on the perfect crystal, and any on an element, but not those behind its hull of competing phases."]}}